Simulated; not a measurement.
{"film": "amorphous InGaZnO₄ (cooled at 270 K/ps)", "defect": "one added H", "method": "Plane-wave PAW DFT in VASP 6.6.1, with the potentials In_d, Ga_d_GW, Zn, O and H, at 450 eV, in a periodic amorphous cell of about 72 metal atoms, made self-consistent at the one k-point (¼, ¼, ¼). Each run begins with a rough one in PBEsol, which in a charged cell gives a BRMIX warning, as it starts from neutral atoms. Every run is a single point at a structure that r²SCAN relaxed in our DFT code, in a cell that a learned potential had quenched. A defect's structure is a minimum from a search about one site. It needn't be the lowest there, nor its charge the stable one. The cell has one defect for about 100 O, and a uniform background cancels any charge. Its O are matched to the perfect film's by the least movement, which also names any vacant site, and a distance from the defect is from the nearest of that site and its H. r²SCAN and LAK are meta-GGAs, and HSE06 is a screened hybrid. A quadrupole coupling, as NMR sees it, is C_Q = eQV_zz/h, where V_zz is the largest principal value in size of the electric field gradient at the nucleus, with the atoms at rest and no spin. η is that tensor's asymmetry, from 0 to 1, and near 1 the sign of C_Q means little. Q is 2.85783 for ²H, −25.58 for ¹⁷O, 772 for ¹¹⁵In, 107 for ⁷¹Ga and 122 for ⁶⁷Zn, in mb (Pyykkö, Mol. Phys. 116, 1328, 2018), the last good to 8%. The cores are frozen, so their polarisation is left out. The atoms described are any H, any hydroxyl's O, the nearest metal to any H on metal and, where electrons are trapped, the nearby metal or pair of metals whose spheres gain most s electrons in r²SCAN. Beside an H, those must also match the metals that hold the electrons in our DFT code. If that leaves no O or no metal, the most changed one is added, which is that within 4 Å whose 1s level the defect moves most, up or down. In, Ga and Zn count as bonded to O within 2.65, 2.35 and 2.5 Å, and to H within 2.45, 2.2 and 2.25, and H to O within 1.3.", "film's_making": "The film is modelled by 8 cubic, periodic and stoichiometric cells of 168 atoms, with no surface and no hydrogen of their own. A learned potential cooled each from a melt, at 270 K/ps from 1,900 to 700 K, at no pressure. r²SCAN relaxed the cells to zero pressure, though a cube keeps a shear stress of about 1 GPa, and aged them: it put a vacancy (neutral, and +2) or a proton at each O, or a hydride beside each metal atom, relaxed, undid that and relaxed again, and kept any form that was over 0.04 eV lower with no O–O or metal–metal bond. A wider search can still find lower ones. A sputtered or ALD film isn't made so, and its structure may differ.", "known_errors": "Against PySCF's r²SCAN with all electrons in 11 small molecules, the gradients at In, Ga and Zn were on average 10 to 12% too small with the usual potentials, and 2 to 4% with semicore ones, which free the next s and p shells. With either they were about 4% too small at O, and 3% too large at H. In four cells of amorphous InGaZnO₄, semicore potentials raised In's by 10%, Ga's by 9% and Zn's by 4%. No value here is corrected for that. In five defects' cells with the usual potentials, a cutoff of 600 eV or four k-points moved an element's in r²SCAN by under 1% on average. No larger cell was tried, and no second code has repeated a film.", "lab_check": "Against seven measured couplings of Zn, Ga and O in crystalline oxides and hydroxides, r²SCAN's median miss was 20%, which misses our bar of 15%, LAK's 20% and HSE06's 18%. r²SCAN's were 20 to 26% too small at three Ga, 43% at the one Zn, and up to 17% too large at three O. With semicore potentials, which we tried afterwards, its median miss was 18%. We found none at In or H, or in a film.", "series": "Quadrupole couplings: added H atoms in amorphous InGaZnO₄ (cooled at 270 K/ps)", "cell": {"name": "cell 6, site 100", "atoms_with_no_defect": "In24 Ga24 Zn24 O96", "side_Å": 12.91, "film's_density_g/cm³": 5.75}, "charge": "+1", "hydrogen_is": "a hydroxyl", "atoms_within_4_Å_of_the_defect_or_described_below,_by_their_numbers_in_this_cell,_xyz_in_Å": "H 168: 0.00 0.00 0.00; O 122: 0.69 -0.07 0.68; O 155: -1.17 -1.88 -0.40; O 137: -1.91 0.17 1.29; In 3: 0.50 -2.31 0.79; Zn 64: 0.42 2.36 0.73; O 100: 1.65 1.83 -0.85; Zn 55: -0.48 0.09 2.61; Zn 50: -1.40 -0.86 -2.10; In 7: 2.70 -0.07 -0.11; O 109: 1.64 -0.61 -2.16; Ga 37: -2.73 -1.16 0.29; O 107: -0.90 0.86 -2.73; In 9: 1.12 1.28 -2.92; O 164: 0.32 -1.67 2.93; Ga 25: -2.58 1.85 1.28; O 93: 0.29 1.94 2.84; O 110: -1.42 3.10 0.58; O 147: 2.67 -1.87 1.35; O 154: -3.27 -0.59 -1.38; O 91: 1.37 -3.35 -0.91; O 97: 3.23 1.11 1.65", "about_this_form": ["A wider search in r²SCAN has since found a lower form at this site and charge."], "nuclei": [{"nucleus": "²H of atom 168", "is": "a hydroxyl's H", "neighbours_(and_how_many_O_each_metal_has)": "nearest O at 0.969 and 2.25 Å; its O has In at 2.16 Å (6 O), In at 2.25 Å (6 O), Zn at 2.26 Å (5 O), Zn at 2.45 Å (5 O)", "C_Q_MHz": {"r²SCAN": 0.288, "LAK": 0.288, "HSE06": 0.291}, "η": {"r²SCAN": 0.03, "LAK": 0.03, "HSE06": 0.03}}, {"nucleus": "¹⁷O of atom 122", "is": "a hydroxyl's O", "neighbours_(and_how_many_O_each_metal_has)": "In at 2.16 Å (6 O), In at 2.25 Å (6 O), Zn at 2.26 Å (5 O), Zn at 2.45 Å (5 O); H at 0.969 Å", "from_the_defect_Å": 0.97, "in_the_perfect_film": "Zn at 2.06 Å (5 O), In at 2.10 Å (6 O), Zn at 2.12 Å (5 O), In at 2.21 Å (6 O)", "moved_from_there_Å": 0.14, "in_the_perfect_film_in_r²SCAN": {"C_Q_MHz": 4.62, "η": 0.76}, "C_Q_MHz": {"r²SCAN": -6.01, "LAK": -6.41, "HSE06": -5.96}, "η": {"r²SCAN": 0.35, "LAK": 0.34, "HSE06": 0.35}}, {"nucleus": "⁶⁷Zn of atom 64", "is": "the most changed metal within 4 Å", "neighbours": "O at 1.98, 2.03, 2.07, 2.16 and 2.45 Å; nearest metal Ga at 2.91 Å", "from_the_defect_Å": 2.51, "in_the_perfect_film": "O at 2.00, 2.03, 2.06, 2.19 and 2.43 Å; nearest metal Zn at 2.92 Å", "moved_from_there_Å": 0.38, "in_the_perfect_film_in_r²SCAN": {"C_Q_MHz": 21.2, "η": 0.8}, "C_Q_MHz": {"r²SCAN": -16.1, "LAK": -16.5, "HSE06": -16.6}, "η": {"r²SCAN": 0.31, "LAK": 0.32, "HSE06": 0.29}}], "other_atoms_within_4_Å": {"columns": "the atom (and its neighbours), its distance from the defect in Å, C_Q in MHz in the perfect film in r²SCAN, the same here in r²SCAN, LAK and HSE06, and η here in r²SCAN", "rows": ["O 155 (InGaZn) 2.25 4.36 4.91 4.65 5.03 0.25", "O 137 (Ga2Zn) 2.31 5.26 5.11 4.81 5.26 0.28", "In 3 (6 O) 2.49 147 -100 -99 -106 0.75", "O 100 (In2GaZn) 2.60 -1.54 -1.26 -1.25 -1.27 0.19", "Zn 55 (5 O) 2.66 -6.1 -8.7 -8.9 -9.0 0.99", "Zn 50 (4 O) 2.67 28.4 25.7 26.2 26.0 0.55", "In 7 (6 O) 2.70 -238 -197 -196 -209 0.61", "O 109 (In3Zn) 2.78 2.37 2.66 2.51 2.82 0.34", "Ga 37 (4 O) 2.98 18.9 20.3 20.2 20.9 0.48", "O 107 (InGaZn) 3.00 5.14 5.13 4.66 5.39 0.41", "In 9 (5 O) 3.38 354 371 368 391 0.10", "O 164 (In2Zn2) 3.39 -2.41 -2.28 -2.18 -2.40 0.75", "Ga 25 (4 O) 3.42 14.4 15.2 15.2 15.9 0.60", "O 93 (GaZn3) 3.45 -3.46 -2.90 -2.80 -3.02 0.28", "O 110 (Ga2Zn2) 3.45 2.97 2.66 2.49 2.76 0.56", "O 147 (In3Zn) 3.53 2.39 1.78 1.69 1.84 0.69", "O 154 (Ga2Zn) 3.60 -3.94 4.16 3.91 4.30 0.92", "O 91 (In2Ga) 3.73 6.02 5.97 5.59 6.22 0.48", "O 97 (InGaZn) 3.79 5.50 5.75 5.35 5.96 0.13"]}, "run_times": ["r²SCAN ground state, with core levels and field gradients, in VASP, 2 runs (168 to 169 atoms): 560 to 670 s each on 16 vCPUs (Intel Xeon).", "LAK ground state, with core levels and field gradients, in VASP (169 atoms): 664 s on 16 vCPUs (Intel Xeon).", "HSE06 ground state, with core levels and field gradients, in VASP (169 atoms): 3,273 s on 16 vCPUs (Intel Xeon)."]}